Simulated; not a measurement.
{"fragment": "SiCl2", "formula": "SiCl2", "covered_by": "Si*, 15 in the cell, or 13.0 a nm²", "face": "NiSi(111)", "about": "Part of a network of reactions for the thermal atomic layer deposition of NiSi on itself. The slab was cut from the crystal at rev-vdW-DF2's lattice (a = 5.156, b = 3.364, c = 5.600 Å), and is 8.2 Å thick, with its lowest 57% of atoms held and Ni and Si outermost. In rev-vdW-DF2 it had the lowest surface energy, by only 1 to 3%, of 39 endings of 9 low-index faces that aren't polar, each in its smallest cell, at chemical potentials midway between those of the film's equilibria with its two neighbouring solids. In rev-vdW-DF2's tests of this slab with Cl, CO and an adatom, a finer k-mesh than the energies' moved an energy of adsorption by up to 0.01 eV (0.8%), a wider cell (where the site was the same) by 0.009 eV (0.7%), and more held layers by 0.03 eV (2.3%), where the percentages are of those energies' mean size.", "method": "Plane-wave PAW DFT in our DFT code. rev-vdW-DF2 made the structures and vibrations, from starts that learned potentials proposed, and r²SCAN+rVV10, optB88-vdW and RPBE are single points on those structures. optB88-vdW is close kin to rev-vdW-DF2, so their agreement shows little. RPBE has no dispersion, so it binds large fragments too weakly, to the slab and to each other. A star marks what is adsorbed. Energies are electronic, with no zero-point energy unless they say so. PET-MAD ran with D3 dispersion. The slab is Ni42Si48, with its lowest 51 atoms held, in a cell of 1.16 nm² by 27.5 Å, with a dipole correction. Its k-mesh is 2×2 shifted for structures and 3×3 shifted for energies, which are extrapolated from a Gaussian smearing of 0.2 eV. Each energy had a search for lower electronic states. rev-vdW-DF2's also tested for a magnet, and the other methods have spin only where it found one. In a bond or a structure the slab's atoms are marked (s) and the layer's (l), and z is from the slab's highest atom under the layer alone. Atoms count as bonded within 1.22 times the sum of their covalent radii plus 0.1 Å, and hollows of different stacking aren't told apart. Wavenumbers are with the slab held still, so by the reduced mass the stretch of a bond to one of its atoms is too low, by up to about half where that atom is much the lighter. The layer is held still too, so the stretch of a heavy atom's bond to one of its light atoms can be several times too low. The layer serves as the surface. Its atoms stay near their places in the lowest arrangement found in which all touch the slab, and none of the slab's moves by over about 1.8 Å. Each energy is taken against that layer alone. Whatever the equation names is added to the whole layer. Whether such a layer would form, or last at a process's temperature, isn't tested here.", "the_layer_alone_in_rev-vdW-DF2": {"copies_by_their_bonds": {"Si to 2 Si": 6, "Si to 2 Ni and 1 Si": 3, "Si to 1 Ni and 2 Si": 3, "Si to 1 Ni and 1 Si": 3}, "contacts_of_bonding_length_between_copies": {"Si–Si": 21}}, "known_errors": ["Against 9 binding energies of H, O and small molecules on Ru, Rh and Ir, derived from measurements, the mean absolute error was 0.33 eV (29% of the mean size) in rev-vdW-DF2, 0.49 (43%) in r²SCAN+rVV10, 0.33 (29%) in optB88-vdW and 0.29 (25%) in RPBE. In rev-vdW-DF2, all of them were too strong. RPBE's error is mostly that of NH₃ and two alkanes, which it binds too weakly or not at all. In rev-vdW-DF2, 7 differences between them of over 0.2 eV (0.61 on average) were 25% off, and 100% had the right sign. So rev-vdW-DF2 missed our pass mark (0.2 eV and 25%, with differences under 50% off and 85% right in sign). Trends between faces are barely tested. No measured case had a halogen, a precursor or a large ligand, or was on Mo or a compound.", "That check is of clean faces. Among spectators only two values were checked, water's binding among O on Ru and CO's barrier to burning among O on Rh (with 0.44 of a layer, against the measured 0.5), and the mean absolute error was 0.18 eV (20% of the mean size) in rev-vdW-DF2, 0.33 (37%) in r²SCAN+rVV10, 0.18 (21%) in optB88-vdW and 0.27 (30%) in RPBE. These are too few for a pass.", "A lower arrangement may exist. A fragment that is no step's reactant has seldom had such a start.", "Of 161 random states and tops on covered faces, a search twice as long from another seed found one lower by over 0.1 eV for 29 (18%), by 1.12 eV at most, and only a higher one for 25. It found one for 1 of the 2 that had none.", "In 14 random cases with no spin in the narrower cells, VASP's r²SCAN+rVV10 gave the saddles' heights over their two ends within 0.008 eV of this program's on average (1.0% of their mean size), and 0.04 eV at worst."], "search": "The learned potential PET-MAD relaxed 112 starts, and then 64 changes to the lowest. Another learned potential relaxed the lowest again, with more starts. DFT relaxed 3 of the proposed structures.", "reaction": "SiCl2(g) → SiCl2*", "its_energy_eV": {"covered": {"rev-vdW-DF2": -2.1, "r²SCAN+rVV10": -2.31, "optB88-vdW": -2.16, "RPBE": -1.41, "range": "0.90 eV, 45% of their mean size (0.21 eV without RPBE)", "signs": "agree"}, "clean": {"rev-vdW-DF2": -2.4, "r²SCAN+rVV10": -2.8, "optB88-vdW": -2.39, "RPBE": -1.79}}, "rise_from_the_clean_face_eV": {"rev-vdW-DF2": 0.3, "r²SCAN+rVV10": 0.49, "optB88-vdW": 0.23, "RPBE": 0.38, "range": "0.26 eV, 74% of their mean size (0.26 eV without RPBE)", "signs": "agree"}, "in_rev-vdW-DF2": {"bonded": "Si to 2 Si", "bonded_on_the_clean_face": "Si to 2 Si", "bonds_to_the_slab_Å": {"Si2–Si(l)": [2.4, 2.42]}, "own_bonds_Å": {"Cl1–Si2": 2.09, "Si2–Cl3": 2.09}, "bader_charge_e": -0.2, "bader_charges_e": {"Cl1": -0.74, "Si2": 1.27, "Cl3": -0.73}, "work_function_eV": {"the_layer_alone": 4.43, "with_it": 4.78}, "wavenumbers_cm-1": "49 67 71 118 122 215 309 484 499", "structure_Å": "Cl1 0.00 0.00 4.81; Si2 0.35 -1.62 3.53; Cl3 0.69 -3.24 4.80; Si(l) 2.11 -1.47 1.87; Si(l) -1.48 -2.03 2.03"}, "run_times": ["a search for a fragment's layers with the learned potential PET-MAD (111 atoms): 1,681 s on 16 vCPUs (AMD EPYC).", "anneals by molecular dynamics, and relaxations with a learned potential, and not DFT (105 atoms): 44 s on one shared H100.", "relaxations with a learned potential, and not DFT, 2 runs (105 to 108 atoms): 4 to 19 s each on one shared H100.", "rev-vdW-DF2 relaxation of a slab in our DFT code, 7 runs (105 to 108 atoms): 53 to 262 s each on 16 vCPUs (AMD EPYC, Intel Xeon).", "rev-vdW-DF2 single point on a slab in our DFT code, with a search for lower electronic states, 4 runs (105 to 108 atoms): 46 to 1,009 s each on 16 vCPUs (AMD EPYC, Intel Xeon).", "a search for a fragment's poses with the learned potential PET-MAD (108 atoms): 474 s on 16 vCPUs (Intel Xeon).", "r²SCAN+rVV10 single point on a slab in our DFT code, with a search for lower electronic states, 2 runs (105 to 108 atoms): 259 to 355 s each on 16 vCPUs (Intel Xeon).", "optB88-vdW single point on a slab in our DFT code, with a search for lower electronic states, 2 runs (105 to 108 atoms): 111 to 131 s each on 16 vCPUs (Intel Xeon).", "RPBE single point on a slab in our DFT code, with a search for lower electronic states, 2 runs (105 to 108 atoms): 48 to 66 s each on 16 vCPUs (AMD EPYC, Intel Xeon).", "rev-vdW-DF2 force constants of an adsorbate by finite differences in our DFT code (108 atoms): 258 s on 16 vCPUs (AMD EPYC)."]}